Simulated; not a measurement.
{"formula": "Ra3Co(CN)3", "space_group": "P6_3/m", "property": "relaxed structure and formation energy", "method": {"name": "r²SCAN", "program": "dft", "known_error": "On compounds other than oxides and halides in our tests, it missed measured formation enthalpies by 0.06 eV per atom and volumes by 1.6% on average."}, "notes": ["DFT took every step of the relaxation. No distortion of lower symmetry was looked for, except any that an order of spins or orbitals brings, so the crystal may be unstable against one.", "The values with spin–orbit coupling rest on a further run, with no atom moved. All the others leave it out.", "The hull is built from a list of measured and predicted phases of these elements, in the same method. Most of those were relaxed by a learned potential and then loosely by DFT, which in a few left the potential's cell as it was.", "In our tests the cohesive energies of 22 transition metals missed by 0.4 eV per atom on average, and a compound carries its elements' errors in proportion.", "Our list of phases has no other structure of this formula, so none was compared.", "Nearly all the compounds of Ra from which the hull is built are copies of like elements' compounds, so a missing competing phase is likelier than usual.", "Radium has no stable isotope, so this crystal is radioactive."], "caution": "Some of these results are doubtful; see the notes after them.", "values": {"formation_energy_eV_per_atom": -0.622, "energy_above_hull_meV_per_atom": 0, "cohesive_energy_eV_per_atom": 5.25, "band_gap_eV": 0.67, "gap_is_direct": false, "least_direct_gap_eV": 1.19, "density_g_per_cm3": 6.11, "volume_Å3_per_atom": 22.15, "magnetic_order": "none", "formation_energy_with_spin_orbit_eV_per_atom": -0.62, "band_gap_with_spin_orbit_eV": 0.67, "least_direct_gap_with_spin_orbit_eV": 1.19, "dimensions_of_bonding": 3, "is_polar": false, "nearest_neighbours_Å": {"C–N": 1.24, "Co–C": 1.75, "Ra–N": 2.86}, "neighbours": {"Ra": "5 N at 2.86 to 3.39 Å and 4 C (1 at 3.05, 2 at 3.09 and 1 at 3.13 Å)", "Co": "3 C at 1.75 Å [CoC₃ trigonal plane]", "C": "1 N at 1.24 Å, 1 Co at 1.75 Å (N–C–Co 179°) and 4 Ra (1 at 3.05, 2 at 3.09 and 1 at 3.13 Å)", "N": "1 C at 1.24 Å and 5 Ra at 2.86 to 3.39 Å"}, "shortest_distances_of_other_pairs_Å": {"Ra–Co": 3.56}, "lowest_mixture_of_other_formulas": [{"formula": "RaCN2", "space_group": "Pnma", "share_of_atoms": 0.6, "formation_energy_eV_per_atom": -0.858, "structure_is_by_analogy": true}, {"formula": "RaC6", "space_group": "P6_3/mmc", "share_of_atoms": 0.175, "formation_energy_eV_per_atom": -0.095, "structure_is_by_analogy": true}, {"formula": "Ra", "share_of_atoms": 0.125}, {"formula": "Co", "share_of_atoms": 0.1}], "energy_above_that_mixture_meV_per_atom": -90}, "structure": {"cell": {"a": 9.259, "c": 5.966}, "sites": [["Ra", "6h", 0.3796, 0.0726, 0.25], ["Co", "2c", "1/3", "2/3", 0.25], ["C", "6h", 0.1596, 0.6943, 0.25], ["N", "6h", 0.0378, 0.7155, 0.25]], "relaxed_in": "r²SCAN", "before_relaxation": {"source": "a guess, made by putting other elements into another crystal's structure, with its cell estimated from like compounds, by learned potentials and a fit to DFT's volumes", "space_group": "P6_3/m", "cell": {"a": 9.351, "c": 6.019}, "sites": [["Ra", "6h", 0.3763, 0.0677, 0.25], ["Co", "2c", "1/3", "2/3", 0.25], ["C", "6h", 0.1548, 0.6922, 0.25], ["N", "6h", 0.0297, 0.7121, 0.25]]}}, "notes_on_the_results": {"notes": ["With a gap as narrow as this crystal's, r²SCAN can put the wrong valley lowest, as it does in Ge.", "Through its 5 N, Ra shares edges with 6 Ra, and corners with 8 Ra (Ra–N–Ra 89 to 162°). That count leaves out Co and C.", "The formation energy is relative to bcc Ra, ferromagnetic fcc Co (lower in r²SCAN than its usual form), graphite and N₂ molecules.", "The relaxed crystal is itself among the listed phases, one built by analogy with a form of Ba₃CoC₃N₃.", "No moments survive from a start with parallel spins.", "The band gap is indirect, from H to Γ. The least direct gap lies at a point near k = (0, 0, 0.3). Here k is in the reciprocal axes of the conventional cell.", "At its size, the gap in r²SCAN is typically 20 to 40% too narrow, by our tests, and can be under half the real one."]}, "run_times": {"relaxation_and_ground_state": ["r²SCAN single point, 5 runs (20 atoms): from 39 s (45 k-points) to 2.4 min (36 k-points, spin-polarised) on 4 vCPUs (Intel Xeon), summing to 6.8 min.", "r²SCAN relaxation (20 atoms, 45 k-points, 8 steps): 78 s on 16 vCPUs (Intel Xeon).", "r²SCAN single point with band energies, 3 runs (20 atoms, 96 k-points): from 29 s (bands at 9 k-points) to 42 s (bands at 55 k-points) on 16 vCPUs (Intel Xeon), summing to 1.7 min.", "r²SCAN+SOC single point with band energies (20 atoms, 45 k-points, bands at 11 k-points): 60 s on 16 vCPUs (AMD EPYC).", "Together these used 91 vCPU-minutes."]}}